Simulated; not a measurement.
{"formula": "RhPd2Ga3", "space_group": "P4/mmm", "property": "relaxed structure and formation energy", "method": {"name": "r²SCAN", "program": "dft", "known_error": "On alloys and other crystals with few anions or none in our tests, it missed measured formation enthalpies by 0.05 eV per atom and volumes by 1.5% on average. Its competing phases and elements may have used any of our builds. Put on one zero, their energies agreed within 0.13 meV per atom in nine of ten, but about one magnetic run in fifty ended in another state."}, "notes": ["A learned potential took the relaxation's first steps, and DFT finished it. No distortion of lower symmetry was looked for, except any that an order of spins or orbitals brings, so the crystal may be unstable against one.", "The hull is built from a list of measured and predicted phases of these elements, in the same method. Most of those were relaxed by a learned potential and then loosely by DFT, which in a few left the potential's cell as it was.", "In our tests the cohesive energies of 22 transition metals missed by 0.4 eV per atom on average, and a compound carries its elements' errors in proportion.", "The states at the Fermi level are averaged over about 0.1 eV.", "A label such as Ga1 counts that element's sites, in the structure's order.", "The formation energy is relative to fcc Rh, fcc Pd (ferromagnetic in r²SCAN, unlike the real metal; the moments lower that metal by about 10 meV per Pd atom) and α-Ga.", "Our list of phases has no other structure of this formula, so none was compared."], "values": {"formation_energy_eV_per_atom": -0.603, "energy_above_hull_meV_per_atom": 77, "cohesive_energy_eV_per_atom": 4.3, "band_gap_eV": 0.0, "states_at_fermi_level_per_eV_per_atom": 0.34, "unenhanced_sommerfeld_coefficient_mJ_per_K2_per_mol_of_atoms": 0.81, "density_g_per_cm3": 10.2, "volume_Å3_per_atom": 14.24, "magnetic_order": "none", "dimensions_of_bonding": 3, "is_polar": false, "nearest_neighbours_Å": {"Rh–Ga": 2.61, "Pd–Ga": 2.65}, "neighbours": {"Rh": "8 Ga at 2.61 Å and 4 Rh at 2.97 Å", "Pd": "8 Ga (4 at 2.65 and 4 at 2.68 Å) and 4 Pd at 2.97 Å", "Ga1": "8 Pd at 2.68 Å and 4 Ga at 2.97 Å", "Ga2": "4 Rh at 2.61 Å, 4 Pd at 2.65 Å and 4 Ga at 2.97 Å"}, "shortest_distances_of_other_pairs_Å": {"Rh–Pd": 3.17}, "lowest_mixture_of_other_formulas": [{"formula": "PdGa", "space_group": "P2_13", "share_of_atoms": 0.667, "formation_energy_eV_per_atom": -0.656, "structure_is_from": "the Materials Project"}, {"formula": "RhGa", "space_group": "Pm-3m", "share_of_atoms": 0.333, "formation_energy_eV_per_atom": -0.727, "structure_is_from": "the Materials Project"}], "energy_above_that_mixture_meV_per_atom": 77}, "structure": {"cell": {"a": 2.97, "c": 9.682}, "sites": [["Rh", "1a", 0, 0, 0], ["Pd", "2g", 0, 0, 0.3275], ["Ga", "1d", 0.5, 0.5, 0.5], ["Ga", "2h", 0.5, 0.5, 0.16]], "relaxed_in": "r²SCAN", "before_relaxation": {"source": "a calculated one from the Alexandria database", "space_group": "P4/mmm", "cell": {"a": 3.019, "c": 9.711}, "sites": [["Rh", "1a", 0, 0, 0], ["Pd", "2g", 0, 0, 0.329], ["Ga", "1d", 0.5, 0.5, 0.5], ["Ga", "2h", 0.5, 0.5, 0.161]]}}, "notes_on_the_results": {"notes": ["No lower state came from starting with parallel or opposed spins."]}, "run_times": {"relaxation_and_ground_state": ["The learned potential PET-MAD, first guess at the structure, which DFT may not use (6 atoms): 9 s on 4 vCPUs (Intel Xeon).", "r²SCAN single point, 11 runs: from 6 s (6 atoms, 392 k-points, light settings) to 22 s (12 atoms, 200 k-points, spin-polarised, light settings) on 4 vCPUs (AMD EPYC), summing to 2.2 min.", "r²SCAN relaxation (6 atoms, 486 k-points, 8 steps): 19 s on 4 vCPUs (AMD EPYC).", "r²SCAN relaxation (6 atoms, 1,014 k-points, 5 steps): 8 s on 16 vCPUs (AMD EPYC).", "r²SCAN single point with band energies (6 atoms, 512 k-points, bands at 247 k-points): 14 s on 4 vCPUs (AMD EPYC).", "Together these used 14 vCPU-minutes."]}}